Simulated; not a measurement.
{"formula": "NbMoO4", "space_group": "Cmmm", "property": "a calculation that gave no result", "of": {"calculation": "the spins' linear response", "settings": {"transition": "Néel", "functional": "r2SCAN"}}, "method": {"name": "the spins' linear response, for the crystal as relaxed in r²SCAN+U (U = 2.7 eV on Mo)", "program": "dft"}, "notes": ["The remaining notes are on the crystal's structure and ground state.", "The gap in r²SCAN+U may be too narrow, but a U on Mo or W can also open a gap in a crystal that is really a metal.", "r²SCAN+U can choose the wrong magnetic order, or give one to a crystal that really has none."], "caution": "The crystal's structure or ground state is in some doubt; see the notes after the results.", "structure": {"cell": {"a": 6.738, "b": 6.817, "c": 3.126}, "sites": [["Nb", "2a", 0, 0, 0], ["Mo", "2c", 0.5, 0, 0.5], ["O", "4g", 0.2902, 0, 0], ["O", "4j", 0, 0.187, 0.5]], "relaxed_in": "r²SCAN+U (U = 2.7 eV on Mo)", "starting_structure": "a calculated one from the Materials Project"}, "ground_state": {"method": "r²SCAN+U", "program": "dft", "energy_above_hull_meV_per_atom": 0, "magnetic_order": "antiferromagnetic"}, "notes_on_the_results": {"notes": ["The calculation in r²SCAN gave no ordering temperature. The response leaves out the U with which the crystal was relaxed. In this calculation its electrons settled in a metallic state, which is probably not their lowest, so there are no values.", "The remaining notes are on the crystal's structure and ground state.", "A U works against bonds between atoms of Mo or W, and favours moments in their place: in our tests with r²SCAN, it removed the pairs of MoO₂'s measured structure, and took the real La₂Mo₂O₇ from 9 to 67 meV per atom above the hull. Here such atoms have moments and lie near enough to bond, so those moments, the structure and any gap may be false, and the crystal may seem more stable than it is."]}, "run_times": {"this_calculation": ["r²SCAN single point (12 atoms, 96 k-points, spin-polarised, light settings): 12 s on 4 vCPUs (AMD EPYC)."]}}